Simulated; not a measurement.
{"material": "YB₁₂ on c-BN(001)", "family": "contacts to nitride semiconductors", "design": {"semiconductor": "c-BN", "face": "(001)", "contact": "YB12"}, "name": "YB₁₂ on c-BN(001)", "semiconductor": "c-BN", "semiconductor_face": "(001)", "contact": "YB12", "contact_structure": "relaxed from COD 2310102", "contact_space_group": "Fm-3m", "spin": "none, so any magnetic order is left out", "terminating_element": null, "segregated_element": null, "method": "Periodic cells of alternating semiconductor and contact, each with two interfaces and its own orientation of the contact, which takes the strain. The learned potential PET-MAD chose each cell's endings and arrangement. Our DFT code then relaxed all but the semiconductor's middle in r²SCAN (PAW, 480 eV). A barrier joins r²SCAN's Fermi level to the bulk's HSE06 band edges through the electrostatic potential in that middle, with spin–orbit coupling in the valence edge. It and the interface energy are means of the cell's two interfaces. The interface energy is against the bulk semiconductor and the strained contact, whose strain energy is the learned potential's, at the chemical potentials given, which are in the middle of any range that is left free, and against the pure element for any added atoms. That with no reservoir has each cell at the potentials that favour it least, of those that the two crystals allow. A relaxation has settled once its forces are under 0.12 eV/Å and the next step promises under 0.03 eV, or once they are under 0.35 eV/Å and two steps have gained under 0.03 eV.", "check_against_measurements": {"summary": "This method failed its comparison with measurements on such contacts. Against published electron barriers of 13 contacts on GaN and AlN, it was 1.16 eV off (root mean square), though studies of n-type and p-type layers differ by more than that among themselves. Within one study, the difference between two contacts was 1.00 eV off, which is worse than the 0.42 eV of predicting none. AlGaN₂, BN, most compounds and interface energies are unchecked. That comparison came before the search was made to favour stoichiometric faces, and a rerun of most of its cases was still worse than predicting none. The calculated gaps of GaN and AlN are 3.15 and 5.61 eV, against a measured 3.43 (Liu et al., MRS Proceedings) and 6.02 (Physical Review B 82, 075208, 2010). So these values are this method's, and aren't known to be a real contact's.", "properties": {}}, "notes": ["with one cell, the barrier is that of the arrangement found, and another search could give a different one", "every interface is clean and at 0 K; the search lets the outer 3 to 4 Å of each crystal mix, which for a reactive metal can take up most or all of the contact, as that may be only 11 Å thick", "the search is short and can miss the lowest arrangement, and the barriers have no image lowering or band bending", "the k-mesh is shifted to leave out the zone's centre, so states at a band's very edge aren't sampled; a negative barrier means that the Fermi level lies in the band, and its size is rough", "VASP supplied the band edges' small steps from the k-mesh to the true extrema, and the spin–orbit shift", "in choosing the cells, any more or less N than a stoichiometric face has was priced at whichever end of the semiconductor's range of chemical potentials favours it least"], "electron_barrier_eV": 3.37, "hole_barrier_eV": 2.41, "hse06_band_gap_eV": 5.78, "interface_energy_J_per_m2": 2.76, "interface_energy_with_no_reservoir_J_per_m2": 3.0, "values_are": "means over the cells", "cells_without_a_result": 0, "barrier_standard_error_eV": 0.27, "barrier_standard_error_is": "from the 0.27 eV by which such a contact's cells usually scatter", "chemical_potentials_against_the_elements_eV": {"B": -0.14, "N": -2.5, "Y": -1.74}, "cells": [{"contact_face": "(110)", "contact_strains_percent": [2.3, -3.5], "area_angstrom2": 39.2, "formula": "B112N60Y5", "electron_barrier_eV": 3.37, "hole_barrier_eV": 2.41, "interface_energy_J_per_m2": 2.76, "rough_electron_barriers_at_the_semiconductors_upper_and_lower_faces_from_the_field_in_its_middle_eV": [3.45, 3.29], "k_mesh": [6, 4, 1], "largest_force_eV_per_angstrom": 0.235, "relaxation_settled": true, "thickest_mixed_layer_angstrom": 0.0, "contact_atoms": 63, "contact_atoms_over_3.6_angstrom_from_the_semiconductors": 34, "structure_from_the_learned_potential": {"lattice_angstrom": [[5.11, 0.0, 0.0], [0.0, 7.665, 0.0], [-1.078, 2.55, 30.19]], "species": ["B", "B", "B", "B", "B", "B", "B", "B", "B", "B", "Y", "B", "B", "B", "B", "B", "N", "N", "N", "N", "N", "N", "B", "B", "B", "B", "B", "B", "N", "N", "N", "N", "N", "N", "B", "B", "B", "B", "B", "B", "N", "N", "N", "N", "N", "N", "B", "B", "B", "B", "B", "B", "N", "N", "N", "N", "N", "N", "B", "B", "B", "B", "B", "B", "N", "N", "N", "N", "N", "N", "B", "B", "B", "B", "B", "B", "N", "N", "N", "N", "N", "N", "B", "B", "B", "B", "B", "B", "N", "N", "N", "N", "N", "N", "B", "B", "B", "B", "B", "B", "N", "N", "N", "N", "N", "N", "B", "B", "B", "B", "B", "B", "N", "N", "N", "N", "N", "N", "B", "B", "B", "B", "B", "B", "N", "N", "N", "N", "N", "N", "B", "B", "B", "B", "B", "Y", "B", "B", "B", "B", "B", "B", "B", "B", "B", "B", "B", "B", "Y", "B", "B", "B", "B", "B", "B", "B", "B", "B", "B", "B", "B", "Y", "B", "B", "B", "B", "B", "B", "B", "B", "B", "B", "B", "B", "Y", "B", "B"], "cartesian_positions_angstrom": [[2.498, 0.042, -11.46], [0.731, 5.085, -11.484], [4.286, 2.556, -11.403], [2.5, 5.071, -11.462], [0.728, 0.022, -11.482], [1.61, 6.387, -10.625], [3.343, 1.28, -10.574], [3.345, 3.832, -10.578], [0.025, 3.842, -10.423], [5.133, 1.269, -10.425], [4.084, 6.388, -9.902], [1.078, 3.8, -9.009], [1.066, 1.312, -9.009], [1.42, 6.391, -8.972], [3.816, 1.273, -8.956], [3.82, 3.835, -8.96], [1.285, 0.015, -8.185], [1.28, 5.1, -8.189], [1.279, 2.555, -8.162], [3.845, 2.555, -8.13], [3.836, 0.084, -8.06], [3.838, 5.025, -8.066], [2.582, 0.017, -7.214], [2.582, 5.093, -7.218], [5.082, 0.011, -7.202], [5.079, 5.106, -7.205], [2.545, 2.554, -7.209], [5.093, 2.562, -7.179], [2.551, 6.387, -6.336], [0.002, 6.388, -6.326], [2.539, 3.82, -6.314], [0.006, 1.291, -6.303], [2.539, 1.289, -6.31], [0.011, 3.831, -6.3], [3.828, 6.392, -5.423], [1.28, 6.387, -5.423], [3.823, 3.831, -5.408], [3.824, 1.291, -5.404], [1.277, 1.288, -5.401], [1.282, 3.832, -5.4], [3.828, 5.114, -4.521], [3.826, 0.004, -4.522], [3.83, 2.562, -4.502], [1.278, 5.114, -4.512], [1.274, 7.665, -4.518], [1.277, 2.56, -4.499], [2.55, -0.001, -3.612], [2.552, 2.555, -3.601], [2.553, 5.112, -3.609], [5.106, -0.001, -3.612], [5.111, 2.555, -3.601], [5.11, 5.113, -3.614], [2.555, 1.278, -2.71], [2.555, 3.832, -2.71], [2.555, 6.387, -2.71], [5.11, 1.278, -2.71], [5.11, 3.832, -2.71], [5.11, 6.387, -2.71], [3.832, 6.387, -1.807], [3.832, 1.278, -1.807], [3.832, 3.832, -1.807], [1.278, 6.387, -1.807], [1.278, 1.278, -1.807], [1.278, 3.832, -1.807], [3.832, 7.665, -0.903], [3.832, 2.555, -0.903], [3.832, 5.11, -0.903], [1.278, 7.665, -0.903], [1.278, 2.555, -0.903], [1.278, 5.11, -0.903], [0.0, 5.11, 0.0], [0.0, 0.0, 0.0], [0.0, 2.555, 0.0], [2.555, 5.11, 0.0], [2.555, 0.0, 0.0], [2.555, 2.555, 0.0], [0.0, 6.387, 0.903], [0.0, 1.278, 0.903], [0.0, 3.832, 0.903], [2.555, 6.387, 0.903], [2.555, 1.278, 0.903], [2.555, 3.832, 0.903], [1.278, 3.832, 1.807], [1.278, 6.387, 1.807], [1.278, 1.278, 1.807], [3.832, 3.832, 1.807], [3.832, 6.387, 1.807], [3.832, 1.278, 1.807], [1.278, 5.11, 2.71], [1.278, 7.665, 2.71], [1.278, 2.555, 2.71], [3.832, 5.11, 2.71], [3.832, 7.665, 2.71], [3.832, 2.555, 2.71], [2.556, 2.553, 3.607], [2.558, 5.105, 3.608], [2.557, 0.001, 3.607], [0.001, 2.549, 3.609], [-0.002, 5.11, 3.608], [0.0, -0.005, 3.604], [-0.0, 3.828, 4.508], [5.11, 6.389, 4.513], [2.563, 3.828, 4.511], [2.558, 1.277, 4.513], [5.108, 1.268, 4.512], [2.56, 6.386, 4.507], [1.281, 3.82, 5.395], [1.283, 6.384, 5.4], [3.84, 3.826, 5.409], [1.276, 1.273, 5.405], [3.832, 1.272, 5.419], [3.836, 6.394, 5.411], [1.262, 2.561, 6.304], [1.31, 5.099, 6.3], [3.872, 5.109, 6.311], [1.271, 7.647, 6.301], [3.812, 2.548, 6.325], [3.815, 0.0, 6.332], [2.604, 5.111, 7.167], [0.054, 5.108, 7.196], [5.088, 2.542, 7.217], [2.523, 2.543, 7.227], [5.096, 0.015, 7.214], [2.525, 0.012, 7.224], [2.308, 1.274, 8.092], [5.009, 1.278, 8.108], [2.626, 6.359, 8.118], [2.631, 3.866, 8.12], [0.071, 6.413, 8.136], [0.078, 3.807, 8.14], [1.064, 1.281, 8.928], [1.39, 4.043, 8.969], [1.386, 6.186, 8.972], [3.927, 6.242, 9.001], [3.932, 3.986, 9.002], [3.347, 1.28, 9.996], [1.088, 5.11, 10.197], [4.459, 5.115, 10.272], [3.734, 6.598, 10.73], [3.744, 3.626, 10.728], [2.022, 3.768, 10.82], [0.818, 1.279, 10.83], [2.009, 6.459, 10.826], [3.121, 5.113, 11.592], [4.723, 0.095, 11.634], [4.722, 2.459, 11.637], [1.31, 2.647, 11.854], [1.304, 7.58, 11.861], [0.55, 5.108, 12.646], [2.227, 1.28, 12.574], [3.921, 1.275, 12.658], [4.852, 7.589, 13.395], [1.467, 2.532, 13.572], [3.077, 5.11, 13.398], [1.469, 7.686, 13.573], [4.854, 2.616, 13.397], [2.292, 3.785, 14.401], [4.019, 6.343, 14.26], [0.5, 1.273, 14.369], [2.284, 6.431, 14.407], [4.027, 3.871, 14.256], [3.092, 1.274, 15.225], [4.809, 5.11, 15.283], [1.373, 5.102, 15.206], [2.198, 3.896, 16.172], [3.905, 6.449, 16.027], [0.544, 1.276, 16.105], [3.921, 3.763, 16.025], [2.185, 6.311, 16.179], [4.723, -0.017, 16.921], [1.351, 2.64, 16.971], [3.223, 5.102, 17.017], [4.72, 2.561, 16.927], [1.353, 7.579, 16.972], [0.58, 5.106, 17.938], [2.208, 1.277, 17.772], [3.901, 1.271, 17.802]]}, "structure_relaxed_in_r2scan": {"lattice_angstrom": [[5.11, 0.0, 0.0], [0.0, 7.665, 0.0], [-1.018, 2.555, 30.243]], "species": ["B", "B", "B", "B", "B", "B", "B", "B", "B", "B", "Y", "B", "B", "B", "B", "B", "N", "N", "N", "N", "N", "N", "B", "B", "B", "B", "B", "B", "N", "N", "N", "N", "N", "N", "B", "B", "B", "B", "B", "B", "N", "N", "N", "N", "N", "N", "B", "B", "B", "B", "B", "B", "N", "N", "N", "N", "N", "N", "B", "B", "B", "B", "B", "B", "N", "N", "N", "N", "N", "N", "B", "B", "B", "B", "B", "B", "N", "N", "N", "N", "N", "N", "B", "B", "B", "B", "B", "B", "N", "N", "N", "N", "N", "N", "B", "B", "B", "B", "B", "B", "N", "N", "N", "N", "N", "N", "B", "B", "B", "B", "B", "B", "N", "N", "N", "N", "N", "N", "B", "B", "B", "B", "B", "B", "N", "N", "N", "N", "N", "N", "B", "B", "B", "B", "B", "Y", "B", "B", "B", "B", "B", "B", "B", "B", "B", "B", "B", "B", "Y", "B", "B", "B", "B", "B", "B", "B", "B", "B", "B", "B", "B", "Y", "B", "B", "B", "B", "B", "B", "B", "B", "B", "B", "B", "B", "Y", "B", "B"], "cartesian_positions_angstrom": [[2.492, 0.027, -11.485], [0.721, 5.119, -11.448], [4.259, 2.554, -11.409], [2.492, 5.082, -11.485], [0.721, -0.011, -11.448], [1.634, 6.386, -10.621], [3.343, 1.231, -10.576], [3.343, 3.878, -10.576], [0.003, 3.894, -10.432], [5.113, 1.215, -10.432], [4.106, 6.386, -9.896], [1.108, 3.81, -9.039], [1.108, 1.299, -9.039], [1.45, 6.386, -8.971], [3.809, 1.267, -8.955], [3.809, 3.839, -8.955], [1.282, 0.009, -8.187], [1.282, 5.1, -8.186], [1.276, 2.554, -8.181], [3.849, 2.553, -8.135], [3.831, 0.079, -8.063], [3.829, 5.028, -8.065], [2.585, 0.017, -7.225], [2.585, 5.098, -7.224], [5.079, 0.002, -7.217], [5.076, 5.1, -7.218], [2.548, 2.554, -7.233], [5.102, 2.554, -7.205], [2.549, 6.39, -6.334], [0.004, 6.382, -6.329], [2.541, 3.821, -6.319], [0.016, 1.284, -6.31], [2.542, 1.29, -6.314], [0.013, 3.822, -6.306], [3.829, 6.386, -5.426], [1.28, 6.387, -5.425], [3.827, 3.829, -5.415], [3.832, 1.279, -5.417], [1.279, 1.282, -5.407], [1.28, 3.828, -5.408], [3.832, 5.11, -4.519], [3.831, -0.002, -4.521], [3.832, 2.553, -4.516], [1.279, 5.112, -4.515], [1.28, 7.662, -4.515], [1.28, 2.555, -4.505], [2.555, -0.001, -3.612], [2.556, 2.555, -3.608], [2.555, 5.111, -3.612], [5.11, -0.0, -3.615], [5.111, 2.555, -3.61], [5.111, 5.11, -3.614], [2.555, 1.278, -2.71], [2.555, 3.832, -2.71], [2.555, 6.387, -2.71], [5.11, 1.278, -2.71], [5.11, 3.832, -2.71], [5.11, 6.387, -2.71], [3.832, 6.387, -1.807], [3.832, 1.278, -1.807], [3.832, 3.832, -1.807], [1.278, 6.387, -1.807], [1.278, 1.278, -1.807], [1.278, 3.832, -1.807], [3.832, 7.665, -0.903], [3.832, 2.555, -0.903], [3.832, 5.11, -0.903], [1.278, 7.665, -0.903], [1.278, 2.555, -0.903], [1.278, 5.11, -0.903], [0.0, 5.11, 0.0], [0.0, 0.0, 0.0], [0.0, 2.555, 0.0], [2.555, 5.11, 0.0], [2.555, 0.0, 0.0], [2.555, 2.555, 0.0], [0.0, 6.387, 0.903], [0.0, 1.278, 0.903], [0.0, 3.832, 0.903], [2.555, 6.387, 0.903], [2.555, 1.278, 0.903], [2.555, 3.832, 0.903], [1.278, 3.832, 1.807], [1.278, 6.387, 1.807], [1.278, 1.278, 1.807], [3.832, 3.832, 1.807], [3.832, 6.387, 1.807], [3.832, 1.278, 1.807], [1.278, 5.11, 2.71], [1.278, 7.665, 2.71], [1.278, 2.555, 2.71], [3.832, 5.11, 2.71], [3.832, 7.665, 2.71], [3.832, 2.555, 2.71], [2.556, 2.554, 3.614], [2.557, 5.11, 3.61], [2.556, 0.001, 3.613], [-0.001, 2.556, 3.615], [-0.002, 5.112, 3.612], [-0.001, 0.003, 3.614], [0.007, 3.832, 4.515], [5.11, 6.393, 4.514], [2.562, 3.831, 4.512], [2.555, 1.277, 4.517], [5.106, 1.279, 4.521], [2.558, 6.388, 4.511], [1.284, 3.828, 5.409], [1.28, 6.397, 5.409], [3.84, 3.821, 5.414], [1.276, 1.28, 5.423], [3.826, 1.275, 5.432], [3.836, 6.397, 5.416], [1.268, 2.57, 6.314], [1.305, 5.112, 6.297], [3.873, 5.108, 6.304], [1.26, 7.655, 6.314], [3.816, 2.548, 6.339], [3.816, 0.005, 6.343], [2.604, 5.111, 7.166], [0.053, 5.111, 7.195], [5.093, 2.538, 7.243], [2.526, 2.544, 7.246], [5.09, 0.017, 7.249], [2.521, 0.009, 7.245], [2.334, 1.276, 8.116], [5.017, 1.279, 8.147], [2.628, 6.344, 8.125], [2.621, 3.877, 8.125], [0.076, 6.396, 8.145], [0.069, 3.824, 8.142], [1.073, 1.277, 8.965], [1.378, 4.091, 8.948], [1.386, 6.13, 8.949], [3.929, 6.163, 9.009], [3.924, 4.056, 9.009], [3.359, 1.277, 10.002], [1.087, 5.111, 10.22], [4.478, 5.109, 10.294], [3.751, 6.604, 10.764], [3.75, 3.615, 10.765], [2.046, 3.767, 10.871], [0.816, 1.277, 10.866], [2.047, 6.454, 10.872], [3.19, 5.11, 11.63], [4.724, 0.127, 11.68], [4.724, 2.427, 11.68], [1.321, 2.636, 11.895], [1.32, 7.583, 11.896], [0.578, 5.109, 12.679], [2.242, 1.277, 12.675], [3.925, 1.278, 12.729], [4.877, 7.602, 13.45], [1.484, 2.582, 13.609], [3.137, 5.11, 13.443], [1.485, 7.638, 13.61], [4.876, 2.617, 13.45], [2.3, 3.833, 14.399], [4.053, 6.352, 14.344], [0.569, 1.278, 14.403], [2.301, 6.387, 14.399], [4.052, 3.868, 14.345], [3.125, 1.277, 15.297], [4.884, 5.11, 15.348], [1.446, 5.11, 15.31], [2.296, 3.831, 16.178], [4.029, 6.433, 16.135], [0.583, 1.277, 16.122], [4.029, 3.787, 16.135], [2.296, 6.388, 16.178], [4.827, -0.012, 16.996], [1.454, 2.582, 16.992], [3.239, 5.11, 17.054], [4.827, 2.567, 16.997], [1.454, 7.637, 16.992], [0.637, 5.11, 18.019], [2.303, 1.277, 17.848], [3.969, 1.277, 17.849]]}}], "notes_on_the_results": {"notes": ["the search could add or remove atoms at the chemical potentials given, as if from a reservoir, and the interface energy includes what that gained; had the two crystals been their only source, with pure elements left over, the same cells would give 3.00 J/m², or less if those elements reacted in turn"]}, "run_times": ["structure search with the learned potential PET-MAD, 2 runs (123 to 177 atoms): 833 to 1,087 s each on 16 vCPUs (AMD EPYC).", "r²SCAN relaxation in our DFT code (177 atoms): 533 s on 16 vCPUs (AMD EPYC).", "r²SCAN single point in our DFT code (177 atoms): 338 s on 16 vCPUs (AMD EPYC)."]}